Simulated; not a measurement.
{"formula": "Ca4Rh2Zn3", "space_group": "C2/m", "property": "electric field gradients and quadrupole couplings", "method": {"name": "r²SCAN", "program": "dft", "known_error": "In our tests on 74 crystals, 83 quadrupole couplings of various elements lay typically 10% from the measured ones, and within 25% four times in five, though small ones can be far off."}, "notes": ["The gradients are for atoms at rest. Vzz is the tensor's principal value of largest size. A coupling is the size of eQVzz/h, for the isotope's tabulated quadrupole moment Q (Stone, IAEA, INDC(NDS)-0833, 2021). A site's number counts its element's sites in the structure's order."], "caution": "Some of these results are doubtful; see the notes after them.", "structure": {"cell": {"a": 15.646, "b": 4.036, "c": 7.043, "beta": 109.71}, "sites": [["Ca", "4i", 0.2288, 0, 0.1834], ["Ca", "4i", 0.4266, 0, 0.6339], ["Rh", "4i", 0.4071, 0, 0.0525], ["Zn", "2a", 0, 0, 0], ["Zn", "4i", 0.0977, 0, 0.7371]], "relaxed_in": "r²SCAN", "starting_structure": "a calculated one from the Alexandria database"}, "values": {"sites": {"Ca1": {"Vzz_1e21_V_per_m2": -2.3, "asymmetry": 0.49, "isotope": "43Ca", "quadrupole_coupling_size_MHz": 2.27, "highest_NQR_line_MHz": 0.473}, "Ca2": {"Vzz_1e21_V_per_m2": -2.2, "asymmetry": 0.26, "isotope": "43Ca", "quadrupole_coupling_size_MHz": 2.17, "highest_NQR_line_MHz": 0.461}, "Rh": {"Vzz_1e21_V_per_m2": 8.16, "asymmetry": 0.68}, "Zn1": {"Vzz_1e21_V_per_m2": 7.7, "asymmetry": 0.23, "Vzz_axis": "at 87° to its shortest bond (to Rh)", "isotope": "67Zn", "quadrupole_coupling_size_MHz": 22.7, "highest_NQR_line_MHz": 6.74}, "Zn2": {"Vzz_1e21_V_per_m2": 6.06, "asymmetry": 0.68, "Vzz_axis": "at 85° to its shortest bond (to Rh)", "isotope": "67Zn", "quadrupole_coupling_size_MHz": 17.9, "highest_NQR_line_MHz": 4.99}}}, "ground_state": {"method": "r²SCAN", "program": "dft", "energy_above_hull_meV_per_atom": 16, "magnetic_order": "none"}, "notes_on_the_results": {"notes": ["At Ca1, Ca2 and Rh, a coarser mesh of k-points may change the gradient by up to a quarter, or by 0.04 × 10²¹ V/m² where it is small."]}, "run_times": {"this_property": ["r²SCAN single point with electric field gradients, 2 runs (9 atoms): 20 s (972 k-points) and 36 s (2,000 k-points) on 16 vCPUs (AMD EPYC)."]}}